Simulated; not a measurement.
{"formula": "La2SiO4Se", "space_group": "Pbcm", "property": "doping limits", "method": {"name": "r²SCAN supercells of the charged native defects, at one k-point, corrected for their size, and set against HSE06's band edges", "program": "VASP 6.6.1, with our DFT code for the band edges and the permittivity, and pydefect 0.10.1 for the correction", "known_error": "Where two crystals' limits differed by 0.75 eV or more, the one with the lower value had reached the higher measured carrier density in 26 of 26 p-type pairs, mostly against three oxides, and 36 of 47 n-type ones, and in wide gaps the limits can be too hopeful by 0.7 eV or more."}, "notes": ["The limits are from vacancies of La, Si, O and Se; the vacancy of a whole SiO₄ ion; interstitial La, Si, O and Se; the antisites O on La, O on Si, Se on La, Se on Si, La on O, La on Se, Si on O, Si on La and Si on Se. Net charges are in brackets, with any spin. With its electrons paired, each is taken at its usual charges, or, if it has none, at growing charges of both signs, up to one that is too great for it, and beyond 4 only as far as its ions' full charges lead. Unpaired electrons are tried where one of those states has a level for them. A listed state needn't be the defect's stable one anywhere in the gap, and at a high charge may include carriers that the host traps beside it. No molecular ion was calculated as an interstitial. The supercell has 64 atoms, and its images lie 9.7 Å apart. There, at one mean-value k-point, away from Γ, VASP relaxed 161 defect structures with PBEsol, and then, with r²SCAN, each defect's best at each charge that it held. A relaxation stops, often at its first step in the second functional, once it is predicted to gain under 4 meV more in the first or 8 meV in the second, and that gain is counted. One that runs out of steps may have up to 50 meV left. The size correction (after Kumagai and Oba) uses a static permittivity of 16 to 32 by axis.", "A limit is the Fermi level at which the first of these native defects costs nothing, and says nothing of whether a dopant dissolves or is shallow.", "The remaining notes are on the crystal's structure and ground state.", "The gap in r²SCAN is typically 20 to 30% too narrow, by our tests."], "caution": "Some of these results are doubtful; see the notes after them.", "values": {"host_band_gap_eV": 3.75, "p_type_limit_above_valence_band_eV": -0.13, "n_type_limit_below_conduction_band_eV": 1.23, "growth_for_these_limits": "the best for each doping", "are_only_lower_bounds": true}, "structure": {"cell": {"a": 6.303, "b": 7.346, "c": 11.221}, "sites": [["La", "4c", 0.1067, 0.25, 0], ["La", "4d", 0.3754, 0.5381, 0.25], ["Si", "4c", 0.6114, 0.25, 0], ["O", "8e", 0.2341, 0.5789, 0.0325], ["O", "8e", 0.4529, 0.2313, 0.6154], ["Se", "4d", 0.0803, 0.8989, 0.25]], "relaxed_in": "r²SCAN", "starting_structure": "a calculated one from the Materials Project"}, "ground_state": {"method": "r²SCAN", "program": "our DFT code", "energy_above_hull_meV_per_atom": 0, "magnetic_order": "none"}, "notes_on_the_results": {"notes": ["Aligned by the mean electrostatic potential, HSE06's valence-band top lies 0.29 eV below r²SCAN's, and its conduction-band bottom 0.53 eV above r²SCAN's, whose gap is 2.93 eV with the supercell's settings. The chemical potentials are bounded by the crystal's competing phases, calculated in our DFT code with r²SCAN at 0 K, and by O₂ at 1000 K and 1 bar, with free energies from CODATA and the NIST-JANAF tables. Any lower form of its own formula is ignored.", "p-type limit: −0.13 eV, counted from the valence-band top into the gap, and so inside the band. Only with the Fermi level there would the Se vacancy (2+) cost nothing. In a gap this wide, the error in that edge leaves it open whether p-type doping is hindered. This is in the growth that favours p-type doping most, with chemical potentials, counted from the elements at 0 K, of −6.41 eV for La, −5.12 eV for Si, −2.19 eV for O and 0.00 eV for Se, in equilibrium with elemental Se, solid La₂Si₂O₇ from the Materials Project and solid La₄O₄Se₃ from the Materials Project.", "In that growth, with the Fermi level at the valence-band top, the formation energies, in the order in which the donors would pin it, are 0.26 eV for the Se vacancy (2+), 2.81 eV for the SiO₄ vacancy (4+), 2.36 eV for Se on La (3+), 3.33 eV for interstitial La (4+, spin 1/2), 4.22 eV for La on Se (5+), 2.09 eV for the O vacancy (2+), 3.26 eV for interstitial La (3+), 2.20 eV for Se on Si (2+), 2.42 eV for Se on La (2+, spin 1/2), 4.87 eV for La on Se (4+, spin 1/2), 5.16 eV for interstitial Si (4+), 3.92 eV for the SiO₄ vacancy (3+, spin 1/2), 5.52 eV for O on Si (4+), 8.60 eV for Si on O (6+), 7.58 eV for La on O (5+), 1.88 eV for Se on La (+), 7.55 eV for La on O (4+, spin 1/2), 5.85 eV for O on Si (3+, spin 1/2), 6.17 eV for interstitial Si (3+, spin 1/2), 6.22 eV for La on Se (3+, spin 1), 8.30 eV for Si on O (4+), 2.14 eV for the Se vacancy (+, spin 1/2), 7.38 eV for La on O (3+), 5.21 eV for Si on La (2+, spin 1/2), 2.65 eV for Se on Si (+, spin 1/2), 5.42 eV for interstitial La (2+, spin 1/2), 8.97 eV for Si on O (3+, spin 1/2), 3.21 eV for the O vacancy (+, spin 1/2), 8.19 eV for La on Se (2+, spin 1/2), 9.07 eV for La on O (2+, spin 1/2), 9.18 eV for Si on O (2+), 5.39 eV for O on Si (+, spin 1/2), 5.85 eV for Si on La (+), 10.71 eV for La on Se (+, spin 1), 11.15 eV for Si on O (+, spin 1/2) and 11.17 eV for La on O (+, spin 1). Where a defect costs more at a greater charge, by these energies it never takes that charge with the Fermi level in the gap. For O on La (+), O on La (3+) and O on Si (2+) there is only a rough estimate from PBEsol, by which each would pin the Fermi level later. Around the Se vacancy (2+), its 5 nearest La (at first 3.05 to 3.58 Å away) move about 0.2 Å outwards, its 8 nearest O (at first 3.32 to 3.52 Å away) move about 0.1 Å inwards, and its 2 nearest Si (at first 3.58 Å away) move about 0.05 Å inwards.", "n-type limit: 1.23 eV, counted from the conduction-band bottom into the gap. With the Fermi level there, the Si vacancy (4−) costs nothing. This is in the growth that favours n-type doping most, with chemical potentials, counted from the elements at 0 K, of −2.26 eV for La, 0.00 eV for Si, −4.86 eV for O and −2.74 eV for Se, in equilibrium with elemental Si, solid La₂O₂Se from the Materials Project and solid La₂SiO₅ from the Materials Project.", "In that growth, with the Fermi level at the conduction-band bottom, the formation energies, in the order in which the acceptors would pin it, are −4.93 eV for the Si vacancy (4−), −3.02 eV for the La vacancy (3−), −5.09 eV for O on Si (6−), −1.64 eV for Si on Se (2−), −3.66 eV for O on La (5−), −1.03 eV for interstitial O (2−), −1.77 eV for O on La (4−, spin 1/2), −1.47 eV for Se on La (5−), −0.38 eV for O on Si (4−), 0.28 eV for interstitial Se (2−), 0.49 eV for interstitial Se (3−, spin 1/2), 0.16 eV for Si on Se (−, spin 1/2), 0.84 eV for Se on La (4−, spin 1/2), 0.84 eV for Si on O (4−), 1.00 eV for O on La (3−), 1.13 eV for Si on O (3−, spin 1/2), 1.45 eV for Se on La (3−), 1.14 eV for Si on O (2−), 2.76 eV for O on Si (3−, spin 1/2), 4.03 eV for La on O (4−, spin 1/2), 4.39 eV for La on O (3−, spin 1), 2.95 eV for Se on La (2−, spin 1/2), 4.79 eV for La on Se (3−), 3.36 eV for O on La (2−, spin 1/2), 1.94 eV for interstitial Se (−, spin 1/2), 4.99 eV for La on O (2−, spin 1/2), 2.56 eV for Si on O (−, spin 1/2), 5.22 eV for La on Se (2−, spin 1/2), 7.07 eV for O on Si (2−), 5.86 eV for La on O (−, spin 1), 5.96 eV for Se on La (−), 5.99 eV for O on La (−), 6.01 eV for La on Se (−) and 10.36 eV for O on Si (−, spin 1/2). Where a defect costs more at a greater charge, by these energies it never takes that charge with the Fermi level in the gap. For a lower form of Si on O (4−) there is only a rough estimate from PBEsol, by which it would pin the Fermi level later. Around the Si vacancy (4−), its 4 nearest O (at first 1.64 Å away) move about 0.45 Å outwards.", "HSE06 often falls short in a gap this wide. DD-RSH-CAM, a hybrid whose exact exchange follows the crystal's screening in r²SCAN, puts the band edges 4.4 eV apart, by our DFT code and without spin–orbit coupling. In oxides that is often 0.5 eV or more too wide. With its edges in place of HSE06's, the same defects would give a p-type limit of 0.16 eV and an n-type limit of 1.60 eV. In our tests on four oxides and nitrides, published n-type limits lay within about 0.2 eV of DD-RSH-CAM's, and three p-type ones between the two hybrids'.", "Si on O (5+) is left out, since it doesn't hold that charge here, and takes electrons from the valence band or from distant atoms. The Se vacancy (2−) and the Se vacancy (−) are left out, since each doesn't hold that charge here, and gives electrons to the conduction band or to distant atoms. Whether a defect holds a charge was tested only in PBEsol or r²SCAN, so a state that is left out might be held with the Fermi level between r²SCAN's band edge and HSE06's. The p-type limit lies beyond r²SCAN's own band edge, so such a state could pin the Fermi level sooner. A hole or an electron in a wide orbital that is made of a band's own states is taken to move with that band's edge from r²SCAN to HSE06. The formation energies above include that change, which is 0.29 eV for O on Si (3+, spin 1/2) and 0.53 eV for interstitial Se (3−, spin 1/2).", "A self-trapped hole in the perfect crystal, which isn't counted here, costs nothing with the Fermi level 0.40 eV above the valence-band top, so by this method it pins the Fermi level there first."]}, "run_times": {"this_property": ["Our DFT code, r²SCAN single point (32 atoms, 16 k-points): 63 s on 4 vCPUs (AMD EPYC 7R43).", "Our DFT code, HSE06 single point (32 atoms, 16 k-points): 3.7 min on 16 vCPUs (Intel Xeon).", "Our DFT code, r²SCAN single point with band energies (32 atoms, 54 k-points, bands at 4 k-points): 17 s on 16 vCPUs (Intel Xeon).", "Our DFT code, r²SCAN DFPT Γ-point phonons, permittivity and Born charges with their ground state (32 atoms, 36 k-points, further k-points of its own for the field's response): 3.6 min on 16 vCPUs (AMD EPYC).", "pydefect, finite-size charge corrections, 241 runs: 2 to 4 s each on 4 vCPUs, summing to 10 min.", "Our DFT code, r²SCAN DFPT permittivity and Born charges with their ground state (32 atoms, 36 k-points, further k-points of its own for the field's response): 73 s on 16 vCPUs (AMD EPYC).", "Our DFT code, RPA@r²SCAN dielectric matrix at one q-point with its ground state (32 atoms, 2 k-points, 2,167 empty bands, 100 eV screening cutoff): 3.6 min on 16 vCPUs (Intel Xeon).", "Our DFT code, DD-RSH-CAM single point (32 atoms, 16 k-points): 5.7 min on 16 vCPUs (Intel Xeon).", "Its runs, timed or not, include those on the perfect crystal, and any on an element, but not those behind its hull of competing phases."]}}